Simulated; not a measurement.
{"formula": "Ta3MoZn8", "space_group": "P3m1", "property": "optical response and colour of a metal", "method": {"name": "r²SCAN", "program": "dft", "known_error": "In our tests on 21 metals, its reflectance near 633 nm missed the measured one by 4 percentage points in the median, but by 19 to 28 in copper, TiN and AuAl₂, and in an earlier test by 38 in VN."}, "notes": ["The spectrum is that of independent particles, without local fields or spin–orbit coupling. The free electrons' damping isn't calculated, but taken as 0.1 eV. The transitions between bands are smeared by 0.1 eV, and their lifetimes, which would smooth peaks and dips, are left out.", "A reflectance is a flat surface's at normal incidence, and the colour is that of its mirror reflection in daylight. They and ε are means over polarisations. The film is free-standing and has that mean ε, and the sunlight is AM1.5G. The sphere is far smaller than the wavelength, and a value for a range is a mean over photon energy.", "The lowest plasmon is taken as the first energy at which ε₁ rises through zero with an ε₂ under 2, or under 5 if that zero is sharp. The strongest peak of energy loss can lie far higher. Over 8 eV ε₁ often grazes zero, so the plasmon can be many eV wide, and another zero could have counted. Its energy hasn't been tested against measurement."], "values": {"unscreened_plasma_energy_of_free_electrons_eV": 3.12, "least_unscreened_plasma_energy_over_polarisations_eV": 2.74, "polarisation_of_plasmon_and_onset": "along c", "lowest_plasmon_eV": 17.55, "interband_onset_eV": null, "reflectance_percent": {"450 nm": 50, "550 nm": 51, "633 nm": 57, "650 nm": 58}, "permittivity_at_633_nm": {"ε1": -0.41, "ε2": 22}, "interband_ε2": {"0.5 eV": 46, "0.75 eV": 38, "1 eV": 36, "1.25 eV": 39, "1.5 eV": 32, "2 eV": 22, "3 eV": 15, "5 eV": 8.0}, "plasmonic_quality_−ε1/ε2_at_633_nm": 0.02, "colour_CIELAB": {"L*": 78, "a*": 2, "b*": 3, "C*": 3}, "sunlight_absorbed_by_an_opaque_piece_percent": 43, "daylight_through_a_10_nm_film_percent": 22, "width_of_hyperbolic_range_eV": 0.0, "absorption_of_a_small_sphere_in_water_um2_per_um3": {"400 to 700 nm": 14, "700 to 1350 nm": 3.8}, "mean_interband_ε2_from_800_to_2500_nm": 38}, "structure": {"cell": {"a": 4.974, "c": 8.012}, "sites": [["Ta", "1a", 0, 0, 0], ["Ta", "1a", 0, 0, 0.3676], ["Ta", "1b", "1/3", "2/3", 0.5085], ["Mo", "1b", "1/3", "2/3", 0.8684], ["Zn", "1c", "2/3", "1/3", 0.4358], ["Zn", "1c", "2/3", "1/3", 0.9359], ["Zn", "3d", 0.4943, 0.5057, 0.1854], ["Zn", "3d", 0.8386, 0.1614, 0.6868]], "relaxed_in": "r²SCAN", "starting_structure": "a guess, made by putting other elements into another crystal's structure, and relaxing or resizing it with learned potentials"}, "ground_state": {"method": "r²SCAN", "program": "dft", "energy_above_hull_meV_per_atom": 0, "magnetic_order": "none"}, "notes_on_the_results": {"notes": ["The free electrons' plasma energy is 3.12 eV (2.7 across c and 3.8 along c). The plasmon is given for light polarised along c, where the crystal conducts best. That polarisation's ε₁ first rises through zero at 0.41 eV, but with an ε₂ of 79 that is too damped to count as a plasmon. The lowest zero that is sharp, or has little loss, is the plasmon at 17.55 eV.", "Up to 8 eV, the mean ε₂ of the transitions between bands has local peaks of 46 at 0.5 eV and 11 at 6.8 eV. For light polarised along c, the ε₂ of the transitions between bands is already over 1 at 0.3 eV, the lowest energy that is looked at, so no onset is given. A clear window, in which it stays under 1 just above the plasmon, is looked for only where the plasmon lies under 5 eV.", "At 633 nm, by axis, ε is 2.2 + 25i across c and −5.6 + 18i along c. Depending on the polarisation, it reflects 56% across c and 59% along c, a contrast of 3 points.", "Between 0.5 and 5 eV, a small sphere of it in water absorbs with its most prominent peak at 4.84 eV, where its cross-section for each volume is 52 μm² per μm³ and ε is 0.42 + 7.8i for the polarisation that absorbs most. The sphere's plasmon needs ε₁ near −3.5 and a small ε₂.", "From 1.15 eV to 2.21 eV, ε₁ is negative for one polarisation and positive for another, and that is the widest of several such stretches. But to count as hyperbolic it has to be larger in size than ε₂ in both, and no such range is 0.05 eV wide. Within that stretch it comes nearest at 1.40 eV, where ε is 11 + 36i across c and −6.4 + 32i along c."]}, "run_times": {"this_property": ["r²SCAN single point with independent-particle optics (12 atoms, 450 k-points, 150 bands, k·p interpolation between the k-points): 2.2 min on 4 vCPUs (AMD EPYC)."]}}